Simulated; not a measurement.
{"formula": "BaPdGe2", "space_group": "R-3m", "property": "Bader charges", "method": {"name": "r²SCAN, with Bader's analysis of the density", "program": "our DFT code", "known_error": "In our tests on over 100 crystals, our DFT code's and VASP's mean charges of an element differed by 0.01 e in the median, and by about 0.3 e at most, in perchlorates, where our DFT code's match a calculation with all the electrons."}, "notes": ["A Bader charge is not an oxidation state: in a salt it's usually smaller, and in an alloy it also counts how the atoms share the space.", "Our own script averages the atoms' charges, and gives any maximum of the density on a bond between two like atoms of a non-metal or metalloid to those atoms.", "Electrons between the atoms, as in an electride, count as an atom's unless the density has a maximum there."], "structure": {"cell": {"a": 4.312, "c": 17.813}, "sites": [["Ba", "3a", 0, 0, 0], ["Pd", "3b", 0, 0, 0.5], ["Ge", "6c", 0, 0, 0.2079]], "relaxed_in": "r²SCAN", "starting_structure": "a calculated one from the Alexandria database"}, "values": {"mean_charges_e": {"Ba": 1.23, "Pd": -0.67, "Ge": -0.28}, "mean_basin_volumes_Å3": {"Ba": 27.9, "Pd": 22.4, "Ge": 22.6}}, "ground_state": {"method": "r²SCAN", "program": "our DFT code", "energy_above_hull_meV_per_atom": 22, "magnetic_order": "none"}, "run_times": {"this_property": ["Our DFT code, r²SCAN single point with Bader charges (4 atoms, 2,560 k-points): 25 s on 4 vCPUs (Intel Xeon)."]}}